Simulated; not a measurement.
{"formula": "Tl4Y3PaTe8", "space_group": "R-3m", "property": "relaxed structure and formation energy", "method": {"name": "r²SCAN+rVV10", "program": "dft", "known_error": "On compounds of Pa to Cm in our tests, with or without rVV10, it missed over 50 measured formation enthalpies by 0.07 to 0.08 eV per atom and 147 volumes by 2.2% on average. Its competing phases and elements may have used any of our builds. Put on one zero, their energies agreed within 0.13 meV per atom in nine of ten, but about one magnetic run in fifty ended in another state."}, "notes": ["A learned potential took the relaxation's first steps, and DFT finished it. No distortion of lower symmetry was looked for, except any that an order of spins or orbitals brings, so the crystal may be unstable against one.", "The values with spin–orbit coupling rest on a further run, with no atom moved and the spins started along c. All the others leave it out. With Pa to Cm we haven't tested the coupling's effect on the formation energy against measurement, and it can differ much between functionals and between programs.", "The hull is built from a list of measured and predicted phases of these elements, in the same method. Most of those were relaxed by a learned potential and then loosely by DFT, which in a few left the potential's cell as it was.", "In our tests the cohesive energies of 22 transition metals missed by 0.4 eV per atom on average, and a compound carries its elements' errors in proportion.", "In our tests the cohesive energies of Th to Cm missed by up to 1 eV per atom.", "Without spin–orbit coupling, which lowers free atoms of Tl, Pb, Bi and Po, the cohesive energy is too high.", "The states at the Fermi level are averaged over about 0.1 eV.", "A label such as Tl1 counts that element's sites, in the structure's order.", "Our list of phases has no other structure of this formula, so none was compared.", "Few compounds of Pa have been made, so a missing competing phase is likelier than usual.", "A partly filled 5f shell has several states in r²SCAN, and a calculation can end in one that is up to 0.1 eV per atom above the lowest, with another gap and another ranking of the magnetic orders. In our tests, r²SCAN's volumes for metals with moments on uranium, plutonium or americium ran from 6% too small to 15% too large.", "Protactinium has no stable isotope, so this crystal is radioactive.", "r²SCAN+rVV10 can give a metal moments that are too large, or that the real one lacks, and can choose the wrong order."], "caution": "Some of these results are doubtful; see the notes after them.", "structure": {"cell": {"a": 8.833, "c": 24.424}, "sites": [["Tl", "3a", 0, 0, 0], ["Tl", "9e", 0.5, 0, 0], ["Y", "9d", 0.5, 0, 0.5], ["Pa", "3b", 0, 0, 0.5], ["Te", "6c", 0, 0, 0.2383], ["Te", "18h", 0.1646, 0.8354, 0.0937]], "relaxed_in": "r²SCAN+rVV10", "before_relaxation": {"source": "a calculated one from the Alexandria database", "space_group": "R-3m", "cell": {"a": 8.855, "c": 24.809}, "sites": [["Tl", "3a", 0, 0, 0], ["Tl", "9e", 0.5, 0, 0], ["Y", "9d", 0.5, 0, 0.5], ["Pa", "3b", 0, 0, 0.5], ["Te", "6c", 0, 0, 0.2378], ["Te", "18h", 0.1664, 0.8336, 0.0946]]}}, "values": {"formation_energy_eV_per_atom": -1.104, "energy_above_hull_meV_per_atom": 26, "cohesive_energy_eV_per_atom": 4.19, "band_gap_eV": 0.0, "states_at_fermi_level_per_eV_per_atom": 0.18, "unenhanced_sommerfeld_coefficient_mJ_per_K2_per_mol_of_atoms": 0.42, "density_g_per_cm3": 7.05, "volume_Å3_per_atom": 34.38, "magnetic_order": "antiferromagnetic", "kind_of_order_is_decided_in_this_method": false, "net_moment_μB_per_formula_unit": 0.0, "formation_energy_with_spin_orbit_eV_per_atom": -1.062, "band_gap_with_spin_orbit_eV": 0.0, "states_at_fermi_level_with_spin_orbit_per_eV_per_atom": 0.22, "dimensions_of_bonding": 3, "is_polar": false, "nearest_neighbours_Å": {"Y–Te": 3.09, "Pa–Te": 3.14, "Tl–Te": 3.4}, "neighbours": {"Tl1": "6 Te at 3.40 Å [TlTe₆ octahedron, angles 80 to 100°]", "Tl2": "6 Te (4 at 3.44 and 2 at 3.45 Å) [TlTe₆ octahedron, angles 80 to 100°]", "Y": "6 Te (2 at 3.09 and 4 at 3.10 Å) [YTe₆ octahedron]", "Pa": "6 Te at 3.14 Å [PaTe₆ octahedron]", "Te1": "3 Y at 3.09 Å and 3 Tl at 3.45 Å", "Te2": "2 Y at 3.10 Å, 1 Pa at 3.14 Å and 3 Tl (1 at 3.40 and 2 at 3.44 Å)"}, "lowest_mixture_of_other_formulas": [{"formula": "TlYTe2", "space_group": "R-3m", "share_of_atoms": 0.75, "formation_energy_eV_per_atom": -1.244, "structure_is_from": "the Materials Project"}, {"formula": "Pa7Te12", "space_group": "P-6", "share_of_atoms": 0.108, "formation_energy_eV_per_atom": -1.039, "structure_is_by_analogy": true}, {"formula": "Tl2Pa2Te5", "space_group": "Cmce", "share_of_atoms": 0.102, "formation_energy_eV_per_atom": -0.834, "structure_is_from": "OQMD"}, {"formula": "Tl", "share_of_atoms": 0.04}], "energy_above_that_mixture_meV_per_atom": 26}, "notes_on_the_results": {"notes": ["Through its 6 Te, Tl1 shares edges with 6 Tl and 6 Y, and corners with 6 Pa. Through its 6 Te, Tl2 shares edges with 6 Tl, 4 Y and 2 Pa, and corners with 6 Y. Through its 6 Te, Y shares edges with 6 Tl, 4 Y and 2 Pa, and corners with 6 Tl. Through its 6 Te, Pa shares edges with 6 Tl and 6 Y, and corners with 6 Tl.", "The formation energy is relative to hcp Tl, hcp Y (ferromagnetic in r²SCAN+rVV10, unlike the real metal; the moments lower that metal by about 40 meV per Y atom), tetragonal Pa and trigonal Te.", "The moments on protactinium are the spins alone, without the orbital moment, which opposes the spin and is usually as large or larger. The real moments on protactinium, and their order, may be quite different, and in many such metals they vanish.", "The magnetic order is undecided, since the lowest states are too close to rank with confidence.", "The starting structure's symmetry leaves electrons in a partly filled degenerate level, so strains that split it were tried too, and led to this state.", "Spin–orbit coupling, which the search of orders leaves out, splits an f shell's levels by itself, so the real crystal may gain nothing by distorting.", "A distortion to a lower symmetry strains the crystal by up to 0.3%, which is averaged out in the structure that is given.", "Any gap is under 0.05 eV. Its Fermi level lies about 0.3 eV above a gap of about 0.6 eV, with 4 electrons between them for every 32 atoms. DFT can miss strong correlation in the 5f bands of protactinium, so the real states at the Fermi level may be quite different."]}, "run_times": {"relaxation_and_ground_state": ["The learned potential PET-MAD, first guess at the structure, which DFT may not use (16 atoms): 17 s on 4 vCPUs (Intel Xeon).", "r²SCAN+rVV10 single point (16 atoms, 25 k-points, spin-polarised): 28 s on 4 vCPUs (Intel Xeon).", "r²SCAN+rVV10 single point, 17 runs: from 5 s (16 atoms, 108 k-points, light settings) to 4.8 min (32 atoms, 192 k-points, spin-polarised) on 16 vCPUs, summing to 18 min.", "r²SCAN+rVV10 relaxation, 7 runs (spin-polarised): from 26 s (16 atoms, 108 k-points, 6 steps) to 9.8 min (32 atoms, 256 k-points, 2 steps) on 16 vCPUs, summing to 23 min.", "r²SCAN+rVV10 single point with band energies (32 atoms, 192 k-points, bands at 73 k-points, spin-polarised): 5.5 min on 16 vCPUs (Intel Xeon).", "r²SCAN+rVV10 single point with density of states (32 atoms, 24 k-points, 192-point k-mesh for the density of states, spin-polarised): 14 min on 16 vCPUs (Intel Xeon).", "r²SCAN+rVV10+SOC single point with density of states (32 atoms, 24 k-points, 192-point k-mesh for the density of states): 8.2 min on 16 vCPUs (Intel Xeon).", "Together these used 18 vCPU-hours."]}}